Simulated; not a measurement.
{"formula": "ZrFe2GeC", "space_group": "Cmcm", "property": "electric field gradients and quadrupole couplings", "method": {"name": "r²SCAN", "program": "dft", "known_error": "In our tests on 74 crystals, none a known magnet or with a U, 83 quadrupole couplings lay typically 10% from the measured ones, but small ones can be far off, and in four salts with nearly degenerate d orbitals Fe's Mössbauer splittings were mostly 1.6 to 3 times too large."}, "notes": ["The gradients are for atoms at rest. Vzz is the tensor's principal value of largest size. A coupling is the size of eQVzz/h, for the isotope's tabulated quadrupole moment Q (Stone, IAEA, INDC(NDS)-0833, 2021).", "The gradients are those of the magnetic state, whose order, uneven filling of the orbitals or slight distortion can give a site a gradient or an asymmetry that the structure's symmetry forbids. Where it makes a site's atoms differ, the largest is given. An NQR line leaves out the hyperfine field of that order, which would split it.", "The remaining notes are on the crystal's structure and ground state.", "r²SCAN puts the magnetic metals Cr, Fe and Co too low in energy beside many of their compounds, so one that has been made can seem unstable, most of all where that element is among its competing phases.", "r²SCAN can give a metal moments that are too large, or that the real one lacks, and can choose the wrong order."], "caution": "Some of these results are doubtful; see the notes after them.", "values": {"sites": {"Zr": {"Vzz_1e21_V_per_m2": 6.31, "asymmetry": 0.01, "isotope": "91Zr", "quadrupole_coupling_size_MHz": 26.9, "highest_NQR_line_MHz": 8.06}, "Fe": {"Vzz_1e21_V_per_m2": -2.64, "asymmetry": 0.87}, "Ge": {"Vzz_1e21_V_per_m2": 5.51, "asymmetry": 0.52, "Vzz_axis": "along b", "isotope": "73Ge", "quadrupole_coupling_size_MHz": 26.1, "highest_NQR_line_MHz": 4.25}, "C": {"Vzz_1e21_V_per_m2": -2.35, "asymmetry": 0.29}}}, "structure": {"cell": {"a": 3.44, "b": 10.885, "c": 7.023}, "sites": [["Zr", "4c", 0, 0.4656, 0.25], ["Fe", "8f", 0, 0.1617, 0.0527], ["Ge", "4c", 0, 0.7408, 0.25], ["C", "4a", 0, 0, 0]], "relaxed_in": "r²SCAN", "starting_structure": "a calculated one from the Alexandria database"}, "ground_state": {"method": "r²SCAN", "program": "dft", "energy_above_hull_meV_per_atom": 131, "magnetic_order": "antiferromagnetic"}, "notes_on_the_results": {"notes": ["By Löwdin's projections, Ge's p orbital along the axis of Vzz holds 1.08 electrons, and the two across it 1.14 each on average. These counts move charge from anions to cations, so they compare only between sites with like neighbours, and to about 0.03 electron. In our tests an imbalance of under 0.2 electron followed the gradient poorly.", "At Zr, Fe and C, a coarser mesh of k-points may change the gradient by up to a quarter, or by 0.04 × 10²¹ V/m² where it is small.", "Where the asymmetry is near 1, Vzz's sign and axis say little."]}, "run_times": {"this_property": ["r²SCAN single point with electric field gradients, 2 runs (20 atoms, spin-polarised): 58 s (336 k-points) and 2.5 min (728 k-points) on 16 vCPUs (AMD EPYC).", "r²SCAN single point (20 atoms, 336 k-points, spin-polarised): 72 s on 16 vCPUs (AMD EPYC).", "Together these used 75 vCPU-minutes."]}}